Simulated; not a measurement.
{"formula": "Nb2RhPd6", "space_group": "C2/m", "property": "plasma frequency and Fermi velocity", "method": {"name": "r²SCAN", "program": "The DFT code and BoltzTraP2 26.3.1", "known_error": "In our tests on 28 metals, its plasma frequencies missed the measured ones by 13% in the median and were mostly too high, most of all in the magnets Fe and FeSn, at 1.7 and 2.6 times the measured."}, "notes": ["BoltzTraP2 interpolated the bands from 3416 irreducible k-points. The sums over the Fermi surface are at 300 K, without spin–orbit coupling. The plasma frequency is Drude's, unscreened. All electrons are taken to have one mean free path λ, which isn't calculated. Correlations that make electrons heavier are left out."], "structure": {"cell": {"a": 11.984, "b": 3.851, "c": 6.267, "beta": 108.63}, "sites": [["Nb", "4i", 0.442, 0, 0.6866], ["Rh", "2a", 0, 0, 0], ["Pd", "4i", 0.1049, 0, 0.6627], ["Pd", "4i", 0.22, 0, 0.3361], ["Pd", "4i", 0.3346, 0, 0.9997]], "relaxed_in": "r²SCAN", "starting_structure": "a calculated one from the Alexandria database"}, "values": {"plasma_frequency_eV": 3.32, "rms_fermi_velocity_1e5_m_per_s": 3.37, "resistivity_times_mean_free_path_1e-16_ohm_m2": 16.5, "lowest_plasma_frequency_eV": 2.88, "highest_plasma_frequency_eV": 3.53, "resistivity_times_mean_free_path_along_best_axis_1e-16_ohm_m2": 14.5, "resistivity_times_mean_free_path_along_worst_axis_1e-16_ohm_m2": 21.7}, "ground_state": {"method": "r²SCAN", "program": "dft", "energy_above_hull_meV_per_atom": 54, "magnetic_order": "none"}, "notes_on_the_results": {"notes": ["The plasma frequency is 3.53 eV at 15° from a, 3.51 along b and 2.88 at 15° from the normal to the ab plane, with a root mean square of 3.32. On their own k-mesh, these sums have 0.56 states per eV and atom at the Fermi level.", "The resistivity times λ is 14.5 × 10⁻¹⁶ Ω m² at 15° from a, 14.9 along b and 21.7 at 15° from the normal to the ab plane, with a harmonic mean of 16.5."]}, "run_times": {"this_property": ["r²SCAN single point with band energies, 10 runs (9 atoms, 360 k-points): from 10 s (bands at 164 k-points) to 50 s (bands at 1,138 k-points) on 16 vCPUs (Intel Xeon), summing to 4.7 min.", "BoltzTraP2, band interpolation and Boltzmann transport, 3 runs (9 atoms, 5 bands): from 3 s (164 irreducible k-points) to 6 s (1,171 irreducible k-points) on 4 vCPUs (Intel Xeon), summing to 12 s.", "BoltzTraP2, band interpolation and Boltzmann transport (9 atoms, 5 bands, 3,416 irreducible k-points): 29 s on 32 vCPUs (AMD EPYC).", "Together these used 91 vCPU-minutes."]}}